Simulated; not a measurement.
{"step": "SiH3Cl* → SiH3* + Cl*", "face": "C54-TiSi₂(111)", "about": "Part of a network of reactions for the thermal atomic layer deposition of TiSi2 on itself. The slab was cut from the crystal at rev-vdW-DF2's lattice (a = 4.805, b = 8.267, c = 8.541 Å), and is 6.9 Å thick, with its lowest 42% of atoms held and Si outermost. In rev-vdW-DF2 it had the lowest surface energy of 26 endings of 9 low-index faces that aren't polar, each in its smallest cell, at chemical potentials midway between those of the film's equilibria with its two neighbouring solids. In rev-vdW-DF2's tests of this slab with Cl, CO and an adatom, a finer k-mesh than the energies' moved an energy of adsorption by up to 0.01 eV (1.1%), a wider cell (where the site was the same) by 0.006 eV (0.5%), and more held layers by 0.04 eV (3.5%), where the percentages are of those energies' mean size. The film is taken to be this form of the crystal, though it may grow in another, or be amorphous.", "method": "Plane-wave PAW DFT in our DFT code. rev-vdW-DF2 made the structures and vibrations, from starts that learned potentials proposed, and r²SCAN+rVV10, optB88-vdW and RPBE are single points on those structures. optB88-vdW is close kin to rev-vdW-DF2, so their agreement shows little, and RPBE has no dispersion, so it binds large fragments too weakly. A star marks what is adsorbed. Each fragment is alone in its cell on a clean face, where a film that grows is crowded and rough. Energies are electronic, with no zero-point energy unless they say so. The slab is Ti24Si48, with its lowest 30 atoms held, in a cell of 1.36 nm² by 25 Å, with a dipole correction. Its k-mesh is 2×2 shifted for structures and 3×3 for energies, which are extrapolated from a Gaussian smearing of 0.2 eV. Each energy had a search for lower electronic states. rev-vdW-DF2's also tested for a magnet, and the other methods have spin only where it found one. Wavenumbers are with the slab held still, so by the reduced mass the stretch of a bond to one of its atoms is too low, by up to about half where that atom is much the lighter. Reactants and products are each at their lowest found, and apart, from runs that aren't among those timed here. For a metal complex that any cycle doses, a whole silane, H2, O2, O3 and N2O, that is only among the forms in which it lands from the gas. Free molecules and solids were relaxed in rev-vdW-DF2 too, in cells and meshes of their own, and each method has one cutoff for them and the slab. Atoms count as bonded within 1.22 times the sum of their covalent radii plus 0.1 Å, and hollows of different stacking aren't told apart.", "search": "The learned potential PET-MAD began 18 scans and 40 guesses with the bonds half made, and refined the lowest, which it also tried at 24 other places. Another learned potential climbed from 32 copies of the lowest tops. DFT tried 3 of the lowest paths, and a lower one may exist. Moves between sites and conformers are taken to be faster than the step. One calculator jumped between all these structures, which is the likely cause of any warning on its trajectory's energy.", "known_errors": ["Against 15 barriers of small molecules on Ru, Rh, Ir and NiAl, derived from measurements (three are those of functionals that match molecular beams, one of them RPBE), the mean absolute error was 0.41 eV (46% of the mean size) in rev-vdW-DF2, 0.50 (55%) in r²SCAN+rVV10, 0.35 (39%) in optB88-vdW and 0.16 (18%) in RPBE. On average rev-vdW-DF2 put the 7 from the gas 0.56 eV (77%) too low, the 5 splittings on the surface 0.29 eV (31%) too low and the 3 recombinations 0.28 eV (22%) too high. In rev-vdW-DF2, 29 differences between them of over 0.2 eV (0.87 on average) were 58% off, and 86% had the right sign. So rev-vdW-DF2 missed our pass mark (0.2 eV and 25%, with differences under 50% off and 85% right in sign). RPBE met it. Trends between faces are barely tested. No measured case had a halogen, a precursor or a large ligand, or was on Mo or a silicide.", "A random 162 steps were searched again on PET-MAD alone, about three times as hard and from another seed. In rev-vdW-DF2 its top was over 0.1 eV lower (about 14% of a typical barrier) in 24, and that much higher in 11. Only 10 of the lower ones were converged saddles that lead to the products, and those were at most 0.5 eV lower.", "As a test of the program alone, VASP made r²SCAN+rVV10 single points on the same structures for 1099 steps of smaller fragments without spin. Its barriers differed from our DFT code's by a mean 0.004 eV (0.6% of their mean size), and by at most 0.03."], "outcome": "The top is a saddle that was converged on DFT's forces, with a negative curvature along its mode. DFT relaxations from its two sides gave the structures before and after it. Those could stop at 0.05 eV/Å, so either may be a shelf and no true minimum.", "top_above_the_reactants_eV": {"rev-vdW-DF2": 0.22, "r²SCAN+rVV10": 0.22, "optB88-vdW": 0.37, "RPBE": 0.48, "range": "0.26 eV, 81% of their mean size (0.15 eV without RPBE)"}, "top_above_the_free_molecule_eV": {"rev-vdW-DF2": -0.07, "r²SCAN+rVV10": -0.06, "optB88-vdW": 0.02, "RPBE": 0.63, "range": "0.70 eV, 359% of their mean size (0.09 eV without RPBE)", "signs": "differ, but only by RPBE's"}, "reaction_energy_eV": {"rev-vdW-DF2": -0.38, "r²SCAN+rVV10": -0.4, "optB88-vdW": -0.26, "RPBE": -0.11, "range": "0.29 eV, 101% of their mean size (0.14 eV without RPBE)", "signs": "agree"}, "rates": {"about": "By transition-state theory, at kT/h over the highest in free energy of the top and the two sides, with no tunnelling, diffusion or count of equivalent paths. Where two fragments meet, a constant is per site, and is to be multiplied by both coverages. The adsorbate's atoms vibrate harmonically on a rigid slab, with imaginary modes and those under 50 cm⁻¹ raised to that, which understates the entropy of what is loosely bound.", "°C": [200, 300, 400], "forward": {"rev-vdW-DF2_zero_point_change_to_the_top_eV": -0.04, "rev-vdW-DF2_prefactor_over_the_top_at_300_°C_per_s": "6.8e+10", "log10_rate_constant_per_s": {"rev-vdW-DF2": [8.9, 9.3, 9.5], "r²SCAN+rVV10": [8.9, 9.2, 9.4], "optB88-vdW": [7.3, 7.9, 8.3], "RPBE": [6.1, 6.9, 7.5], "range": [2.8, 2.4, 2.0], "range_without_RPBE": [1.6, 1.4, 1.2]}}, "backward": {"rev-vdW-DF2_zero_point_change_to_the_top_eV": 0.0, "rev-vdW-DF2_prefactor_over_the_top_at_300_°C_per_s": "2.1e+12", "log10_rate_constant_per_s": {"rev-vdW-DF2": [6.0, 7.1, 7.9], "r²SCAN+rVV10": [5.7, 6.9, 7.7], "optB88-vdW": [5.7, 6.8, 7.6], "RPBE": [6.1, 7.2, 7.9], "range": [0.4, 0.4, 0.3], "range_without_RPBE": [0.3, 0.3, 0.3]}}, "from_the_gas": {"about": "Of an ideal gas that is trapped at every collision, and then either leaves or takes this step, on 15 sites a nm².", "collisions_per_site_and_s_at_10_Pa": [9900.0, 9000.0, 8300.0], "log10_chance_per_collision": {"rev-vdW-DF2": [-3.4, -3.4, -3.4], "r²SCAN+rVV10": [-3.5, -3.5, -3.4], "optB88-vdW": [-4.3, -4.2, -4.0], "RPBE": [-10.8, -9.5, -8.6], "range": [7.4, 6.1, 5.2], "range_without_RPBE": [0.9, 0.8, 0.6]}}}, "in_rev-vdW-DF2": {"apart": {"SiH3Cl*": "no bond to the slab", "Cl*": "Cl to 1 Si and 1 Ti", "SiH3*": "Si to 1 Si and 1 Ti; H to 1 Ti"}, "along_the_path": {"before": {"eV_against_the_top_on_the_structures_mesh": -0.26, "parting_Si1–Cl5_Å": 2.1, "bonded": "Si to 1 Ti; H to 1 Ti"}, "top": {"eV_against_the_top_on_the_structures_mesh": 0.0, "parting_Si1–Cl5_Å": 2.58, "bonded": "Si to 2 Si and 1 Ti; H to 1 Ti; Cl to 1 Si"}, "after": {"eV_against_the_top_on_the_structures_mesh": -0.52, "parting_Si1–Cl5_Å": 3.63, "bonded": "Si to 1 Si and 1 Ti; H to 1 Ti; Cl to 1 Si"}}, "at_the_top": {"bonds_to_the_slab_Å": {"Si1–Si(s)": [2.48, 2.78], "Si1–Ti(s)": [2.63], "H3–Ti(s)": [1.83], "Cl5–Si(s)": [2.31]}, "own_bonds_Å": {"Si1–H2": 1.5, "Si1–H3": 1.64, "Si1–H4": 1.5, "Si1–Cl5": 2.58}, "bader_charge_e": -0.61, "bader_charges_e": {"Si1": 1.89, "H2": -0.63, "H3": -0.58, "H4": -0.62, "Cl5": -0.67}, "work_function_eV": {"clean": 4.68, "with_it": 4.88}, "d_band_centre_of_the_bonded_atoms_when_clean_eV": 1.13, "largest_move_of_a_slab_atom_Å": 0.17, "wavenumbers_cm-1": "112i 65 90 130 214 262 472 526 541 721 928 1283 1438 2068 2111", "structure_Å": "Si1 0.00 0.00 1.37; H2 0.77 0.63 2.49; H3 -0.62 1.45 0.91; H4 -0.05 -1.47 1.64; Cl5 -2.36 -0.15 2.41; Ti(s) -0.67 1.15 -0.90; Si(s) 1.33 -0.35 -0.70; Si(s) -2.44 -0.45 0.12"}}, "notes": ["SiH3Cl* is taken as it lands from the gas, with no full bond from its Si to the slab. A form with one may be much lower, and may be the one in which it lands on another face.", "In RPBE the reactant lies above the free molecule at this structure, so that method's rates here mean little."], "doubts": ["Some of these results are doubtful; see the notes after them."], "notes_on_the_results": {"doubts": ["SiH3Cl* has a pose 0.24 eV lower in rev-vdW-DF2 that counts as broken, though its Si–H distance is only 1.93 Å, so its energy depends on where a bond is taken to end."]}, "run_times": ["a search for a fragment's poses with the learned potential PET-MAD (77 atoms): 206 s on 16 vCPUs (AMD EPYC).", "a search for a step's saddles with the learned potential PET-MAD (77 atoms): 1,537 s on 16 vCPUs (AMD EPYC).", "rev-vdW-DF2 search for a saddle and its ends in our DFT code, with the learned potential PET-MAD choosing the steps, 2 runs (77 atoms): 490 to 4,413 s each on 16 vCPUs (AMD EPYC, Intel Xeon).", "rev-vdW-DF2 relaxation of a slab in our DFT code (72 atoms): 25 s on 16 vCPUs (AMD EPYC).", "rev-vdW-DF2 single point on a slab in our DFT code, with a search for lower electronic states, 3 runs (72 to 77 atoms): 14 to 272 s each on 16 vCPUs (AMD EPYC).", "r²SCAN+rVV10 single point on a slab in our DFT code, with a search for lower electronic states, 2 runs (72 to 77 atoms): 85 to 136 s each on 16 vCPUs (AMD EPYC).", "optB88-vdW single point on a slab in our DFT code, with a search for lower electronic states, 2 runs (72 to 77 atoms): 27 to 58 s each on 16 vCPUs (AMD EPYC).", "RPBE single point on a slab in our DFT code, with a search for lower electronic states, 2 runs (72 to 77 atoms): 19 to 39 s each on 16 vCPUs (AMD EPYC).", "searches for saddles and their ends with a learned potential, and not DFT (77 atoms): 8 s on one shared H100.", "rev-vdW-DF2 force constants of an adsorbate by finite differences in our DFT code (77 atoms): 369 s on 16 vCPUs (AMD EPYC)."]}